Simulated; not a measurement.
{"formula": "CsK2VF6", "space_group": "P2_1/c", "property": "band gap", "method": {"name": "HSE06, without phonons or spin–orbit coupling", "program": "dft", "known_error": "In our tests on 44 magnetic insulators of 3d metals, HSE06 missed the measured gap, mostly an edge of absorption, by 0.7 eV on average, and was usually too wide."}, "notes": ["The least direct gap is taken within one spin.", "Excitations within a partly filled d shell can absorb light far below this gap.", "Coordinates of k are in the reciprocal axes of the conventional cell.", "The remaining notes are on the crystal's structure and ground state.", "r²SCAN+U can choose the wrong magnetic order, or give one to a crystal that really has none."], "caution": "The crystal's structure or ground state is in some doubt; see the notes after the results.", "structure": {"cell": {"a": 6.198, "b": 6.779, "c": 10.615, "beta": 124.31}, "sites": [["Cs", "2a", 0, 0, 0], ["K", "4e", 0.218, 0.0279, 0.7274], ["V", "2d", 0.5, 0, 0.5], ["F", "4e", 0.2159, 0.1479, 0.4823], ["F", "4e", 0.2467, 0.7101, 0.8784], ["F", "4e", 0.4355, 0.1245, 0.3155]], "relaxed_in": "r²SCAN+U (U = 1 eV on V)", "starting_structure": "a calculated one from the Alexandria database"}, "values": {"band_gap_eV": 3.71, "gap_type": "indirect, but nearly direct", "valence_top_at": "zone-boundary point k = (0.5, 0, 0)", "conduction_bottom_at": "Γ", "least_direct_gap_eV": 3.73, "least_direct_gap_at": "Γ", "sizes_of_the_largest_moments_within_atomic_spheres_μB": {"V": 1.55}}, "ground_state": {"method": "r²SCAN+U", "program": "dft", "energy_above_hull_meV_per_atom": 46, "band_gap_eV": 1.9, "magnetic_order": "ferromagnetic", "kind_of_order_is_decided_in_this_method": false}, "notes_on_the_results": {"notes": ["Both edges belong to the majority spin.", "The remaining notes are on the crystal's structure and ground state.", "The magnetic order is undecided, since the lowest states are too close to rank with confidence."]}, "run_times": {"this_property": ["HSE06 single point with band energies (20 atoms, 24 k-points, bands at 6 k-points, spin-polarised): 64 s on 16 vCPUs (Intel Xeon)."]}}